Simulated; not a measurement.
{"formula": "SnS2", "space_group": "R-3m", "property": "refractive index and optical absorption", "method": {"name": "r²SCAN+rVV10 by independent particles, moved to HSE06's gap, without excitons, local fields, phonons or spin–orbit coupling", "program": "dft", "known_error": "In our tests on 54 crystals with direct gaps over 1.2 eV, it missed the refractive index measured below the gap by 3% on average, while Abbe numbers were about a quarter too high, and absorption near the edge was often only half the measured."}, "notes": ["Local fields would lower the index and the absorption most for light polarised perpendicular to its layers. In our tests on four layered semiconductors, that index less the one within the layers was 0.2 to 0.6 too high, so a large birefringence may be half the real one, and a small one many times too small or of the wrong sign.", "The onsets share the error of HSE06's gap. In our tests on 150 semiconductors to which it gave 1 to 4 eV, HSE06 missed the measured gap by 0.3 eV on average, and was up to about 1 eV too narrow in ionic ones.", "Coordinates of k are in the reciprocal axes of the conventional cell.", "The remaining notes are on the crystal's structure and ground state.", "A crystal with this formula and space group has been made, but this one began from another, predicted structure, and needn't have the same arrangement of atoms.", "The gap in r²SCAN+rVV10 is typically 20 to 30% too narrow, by our tests."], "values": {"refractive_index_at_long_wavelengths": 2.58, "electronic_permittivity": 6.66, "refractive_index_at_589_nm": 2.74, "refractive_index_at_589_nm_by_polarisation": {"across c": 2.8, "along c": 2.62}, "birefringence_at_long_wavelengths": 0.16, "birefringence_at_589_nm": 0.182, "abbe_number": null, "onset_of_direct_absorption_at_1_per_μm_eV": 2.76, "onset_above_band_gap_eV": 0.81, "onset_of_direct_absorption_at_10_per_μm_eV": 3.7, "direct_absorption_at_589_nm_per_μm": 0, "efficiency_of_an_ideal_solar_cell_0.5_μm_thick_by_direct_absorption_percent": 7.3}, "measured": ["Measured on SnS2 (P-3m1): electronic permittivity 5.7 (along c, infrared reflectivity).", "Measured on SnS2 (P-3m1): electronic permittivity 7.6 (in the basal plane, infrared reflectivity).", "Measured on SnS2 (P-3m1): refractive index 2.16 (along c).", "Measured on SnS2 (P-3m1): refractive index 2.85 (in the basal plane).", "Measured on SnS2 (CdI2 type, P-3m1): refractive index 2.72 (single crystal, at 2100 nm, in the basal plane, 300 K, reflectivity).", "Measured on SnS2 (CdI2 type, P-3m1): size of the birefringence 0.69 (single crystal, at 690 nm)."], "structure": {"cell": {"a": 3.661, "c": 18.062}, "sites": [["Sn", "3a", 0, 0, 0], ["S", "6c", 0, 0, 0.2524]], "relaxed_in": "r²SCAN+rVV10", "starting_structure": "a calculated one from the Open Quantum Materials Database"}, "ground_state": {"method": "r²SCAN+rVV10", "program": "dft", "energy_above_hull_meV_per_atom": 0, "magnetic_order": "none"}, "notes_on_the_results": {"notes": ["Every transition is moved up by 0.61 eV, which makes the least direct gap 2.18 eV, as in HSE06. The band gap in HSE06 is 1.96 eV, and without phonons nothing is absorbed between the two.", "The transition across r²SCAN+rVV10's least direct gap, at the zone-boundary point k = (0, 0.5, 1), is forbidden or nearly so: its Kane energy 2|p|²/m is under 0.01 eV. The first transition at that point whose mean Kane energy is 1 eV or more lies 1.87 eV higher.", "Direct absorption that is under 1 per μm, but can still matter in a thick piece, begins at the least direct gap of 2.18 eV.", "Some polarisation reaches 1 per μm at 2.73 eV, and at 2.84 eV all of them do, a spread of 0.11 eV. By axis, it is first reached at 2.73 eV across c and 2.84 eV along c.", "Up to 9 eV, the mean ε₂, smoothed, has peaks of 14 at 5.2 eV and 13 at 6.8 eV.", "The mean index rises by 0.1422 from 656 to 486 nm, for an Abbe number of 12.2, which doesn't count, since the crystal absorbs at or near those wavelengths.", "Sunlight (AM1.5G) offers 15.6 mA/cm² above the band gap of 1.96 eV, of which a film 500 nm thick on a mirror, with no reflection at its front, absorbs 4.9 by direct transitions. With only the radiative loss of a perfect absorber with that gap, a film's efficiency would be 7.3%."]}, "run_times": {"this_property": ["HSE06 single point with band energies (3 atoms, 256 k-points, bands at 2 k-points): 11 s on 16 vCPUs (AMD EPYC).", "r²SCAN+rVV10 single point with independent-particle optics, 2 runs (3 atoms, 256 k-points): 5 s (1 k-point for the optics, 6 empty bands) and 26 s (14 empty bands) on 4 vCPUs (AMD EPYC).", "Together these used 5.0 vCPU-minutes."]}}